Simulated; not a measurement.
{"property": "adsorption energy beyond DFT", "adsorbate": "aniline", "adsorbate_name": "aniline", "adsorbate_formula": "C6H7N", "surface": "α-cristobalite SiO₂(101) with 4.9 single silanols per nm²", "series": ["Adsorption of ammonia and the primary amines, RNH2, on α-cristobalite SiO₂(101) with 4.9 single silanols per nm², changing the group R", "Adsorption of substituted benzenes on α-cristobalite SiO₂(101) with 4.9 single silanols per nm², changing the substituent", "Adsorption of aniline on hydroxylated crystalline oxides, changing the oxide", "Adsorption of aniline on hydroxylated SiO₂, changing its form and face", "Adsorption of aniline on the metals, nitrides and oxides that meet in selective deposition, changing the surface", "Adsorption of aniline on α-cristobalite SiO₂(101), changing how the surface is ended"], "definition": "The energy of the slab with one adsorbate, less those of the relaxed clean slab and the free adsorbate, so that a negative one means binding. It has no zero-point, thermal or spin–orbit term.", "slab": "The slab was cut from the bulk crystal, with two sheets of tetrahedra. Its lowest layers are held at the bulk's places, and their cut bonds are capped with H. Its top was annealed with the learned potential PET-MAD-S 1.6, and r²SCAN+rVV10 then chose among several forms. Its cell has 64 O, 32 Si and 16 H, and one adsorbate on one side, which is 0.61 per nm².", "structures": "A value beyond DFT is from single points on r²SCAN+rVV10's lattice and structures, and not at its own minimum. The structure with the adsorbate is the lowest found in which it stays whole, from poses that learned potentials proposed. No atom of it is within bonding distance of the surface. It donates 1 hydrogen bond and accepts 1 hydrogen bond.", "methods": {"RPA": "Exact exchange and the RPA's correlation on PBEsol's orbitals, with PAW, cutoffs of 570 eV for the orbitals and 200 eV for the response, and the DFT code's own corrections for that cutoff and for the mesh. It takes the whole slab, without spin, in a cell 22 Å high, with the Γ point, and the free adsorbate in a box. rSE adds renormalised single excitations.", "CCSD(T)-corrected": "The slab's value in RPA+rSE, plus CCSD(T)'s less RPA+rSE's on the slab's atoms that lie round the adsorbate, which are cut alike from the clean slab. With H on their 13 cut bonds they make a cluster of 3 separate pieces, H12O9Si5, H4O2Si and H2O. CCSD(T) is MP2, extrapolated from triple- and quadruple-zeta sets with half of the counterpoise correction, plus its difference from MP2 in the smaller set, with frozen cores, frozen natural orbitals and a tolerance of 1 meV. The sets are correlation-consistent, with diffuse functions on N and O. The cluster's RPA is extrapolated like its MP2, and its functionals take the larger set.", "the functionals": "Plane-wave PAW DFT, with a dipole correction and Gaussian smearing of 0.01 eV, extrapolated to none. r²SCAN+rVV10 relaxed the slabs at a cutoff of 570 eV with the Γ point. rev-vdW-DF2, RPBE-D3, HSE06-D3 and ωB97M-V are self-consistent single points on those structures, at 510 eV (570 for ωB97M-V). D3 is the dftd3 library's, with zero damping for RPBE and Becke–Johnson damping for HSE06. The free adsorbate is in a box, at Γ, relaxed from a conformer that the learned potential OrbMol chose. The DFT code's cutoffs are the middle of a smooth edge, and its single points have its search for lower electronic states. The slab's runs have no spin, and that with the adsorbate was tested for a magnetic state."}, "known_errors": {"beyond DFT": "Against 14 measured energies of small molecules on hydroxylated silica, CCSD(T)-corrected erred by 0.43 eV (79%) on average, nearly all by binding too strongly, which missed our marks; r²SCAN+rVV10 erred by 0.51 eV (95%) in the same cases. All but one set a powder against the best site of one patch of glass, which is a hollow or a strained Si. In tests of convergence alone, a finer mesh or a higher response cutoff moved the RPA by 0.01 eV (1%) on average. A larger cluster moved the corrected value by 0.01 eV (1%). It also keeps the difference between RPA+rSE in plane waves and in Gaussians, which was 0.02 eV (2%) on average and 0.09 eV at most.", "the functionals": "Against 14 measured energies of small molecules on hydroxylated silica, r²SCAN+rVV10 failed our check. It missed them by 0.51 eV on average (95% of their mean), mostly binding too strongly, and changes between like cases by 0.30 eV (326%). The other methods' errors in the energies were 83% in rev-vdW-DF2, 78% in RPBE-D3, 101% in HSE06-D3 and 93% in ωB97M-V. All but one of those cases set a powder against the best site of a small patch of glass, which has deep hollows and strained Si. They leave out additions across a Si–O bond, by a rule made after the first results. On quartz, the one crystal, r²SCAN+rVV10's error was 5%. In 76 adsorptions of molecules on silicon and, less often, its oxide and nitride, mostly weak ones, the mean differences from our values corrected to CCSD(T) were 8% (0.05 eV) for r²SCAN+rVV10, 10% for rev-vdW-DF2, 12% for ωB97M-V, 15% for RPBE-D3 and 17% for HSE06-D3. In 70 random cases, two searches that were at least as thorough as this one differed by over 0.05 eV in five (by up to 1.2 eV, or about 50%), and in a sixth only one of them found a minimum with the molecule whole. So a lower structure is missed in a few per cent or more. In 25 cases, 1.3 to 2 times the area moved the energy by 0.02 eV on average (1%), and 0.19 at most. In 27 cases on nine crystalline faces, a slab half as thick again moved it by 0.01 eV on average (1%) and 0.08 at most, but on rutile TiO₂(110) the thickness moved it by up to 0.3 eV (12%)."}, "adsorption_energy_eV": {"CCSD(T)-corrected": -0.79, "RPA+rSE": -0.8, "RPA": -0.7, "r²SCAN+rVV10": -0.85, "rev-vdW-DF2": -0.77, "RPBE-D3": -0.78, "HSE06-D3": -0.91, "ωB97M-V": -0.86}, "agreement": "All the methods agree on the sign.", "by_how_much_each_binds_more_than_that_CCSD(T)_value_percent": {"RPA+rSE": 1, "RPA": -11, "r²SCAN+rVV10": 8, "rev-vdW-DF2": -3, "RPBE-D3": -1, "HSE06-D3": 15, "ωB97M-V": 9}, "parts_of_RPA+rSE_eV": {"without_correlation": 0.1, "RPA_correlation": -0.8, "single_excitations": -0.1}, "the_cluster": {"adsorption_energy_on_it_alone_eV": {"r²SCAN+rVV10": -0.76, "ωB97M-V": -0.76, "Hartree–Fock": -0.05, "MP2": -0.79, "RPA": -0.65, "RPA+rSE": -0.75, "CCSD(T)": -0.73}, "the_slab's_CCSD(T)_value_with_r²SCAN+rVV10_in_place_of_RPA+rSE_eV": -0.82, "whole_counterpoise_correction_of_extrapolated_MP2_eV": 0.022, "largest_T1_diagnostic": 0.012, "structure": {"about": "In Å, with z along the outward normal. The cluster's last 13 H are its caps.", "adsorbate": ["N 0.00 0.00 0.00", "C -1.37 -0.15 0.25", "C -2.07 0.85 0.94", "C -3.45 0.77 1.08", "C -4.15 -0.30 0.54", "C -3.45 -1.31 -0.12", "C -2.08 -1.23 -0.27", "H 0.45 -0.82 -0.39", "H 0.53 0.40 0.77", "H -1.53 1.71 1.33", "H -3.98 1.56 1.61", "H -5.23 -0.36 0.64", "H -3.98 -2.16 -0.53", "H -1.54 -2.02 -0.78"], "cluster": ["O 1.62 1.40 -4.15", "Si -5.46 1.06 -3.96", "Si -1.72 -2.06 -3.91", "O -3.99 0.42 -3.82", "O -0.25 -2.66 -3.62", "O -1.63 -0.50 -3.47", "Si 1.31 -2.32 -3.41", "Si -2.48 0.88 -3.47", "O -5.37 -3.03 -3.44", "Si 1.41 2.54 -3.00", "Si -4.04 -3.89 -3.09", "O -6.47 0.27 -2.97", "O -2.78 -2.89 -3.00", "O 1.55 -1.76 -1.90", "O -2.36 1.71 -2.08", "H 2.48 -1.61 -1.66", "H -2.50 1.25 -1.24", "O 1.35 1.94 -1.51", "O -2.67 4.88 -1.68", "O -4.37 -4.60 -1.65", "H 0.69 1.28 -1.20", "H -2.35 3.97 -1.60", "H -4.03 -5.48 -1.51", "H 2.21 0.68 -4.37", "H -5.93 0.91 -5.36", "H -5.33 2.49 -3.58", "H -2.13 -2.24 -5.32", "H 1.77 -1.32 -4.40", "H 2.06 -3.59 -3.59", "H -1.94 1.81 -4.49", "H -6.05 -3.03 -4.11", "H 0.17 3.26 -3.36", "H 2.55 3.49 -2.99", "H -3.83 -4.94 -4.12", "H -7.23 -0.31 -3.03", "H -2.48 5.32 -2.50"]}}, "run_times": ["r²SCAN+rVV10 and ωB97M-V on capped clusters or the free adsorbate, in a quadruple-zeta basis, in the DFT code (50 atoms): 9 s on one H200.", "r²SCAN+rVV10 and ωB97M-V on capped clusters or the free adsorbate, in a quadruple-zeta basis, in the DFT code (14 atoms): 4 s on 16 vCPUs (AMD EPYC).", "MP2 on capped clusters or the adsorbate, in triple- and quadruple-zeta bases, in the DFT code (50 atoms): 148 s on one H200.", "MP2 on capped clusters or the adsorbate, in triple- and quadruple-zeta bases, in the DFT code (14 atoms): 9 s on 16 vCPUs (AMD EPYC).", "the RPA on PBEsol's orbitals, for capped clusters or the adsorbate, in triple- and quadruple-zeta bases, in the DFT code (50 atoms): 127 s on one H200.", "the RPA on PBEsol's orbitals, for capped clusters or the adsorbate, in triple- and quadruple-zeta bases, in the DFT code (14 atoms): 9 s on 16 vCPUs (AMD EPYC).", "CCSD(T) on capped clusters or the free adsorbate, in a triple-zeta basis, in the DFT code (50 atoms): 50 s on one H200.", "CCSD(T) on capped clusters or the free adsorbate, in a triple-zeta basis, in the DFT code (14 atoms): 25 s on 16 vCPUs (AMD EPYC).", "the RPA on PBEsol's orbitals, in the DFT code, 3 runs (14 to 126 atoms): 38 to 86 s each on one H200."]}